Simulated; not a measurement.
{"formula": "SrIn2Se4", "space_group": "Cccm", "property": "Bader charges", "method": {"name": "r²SCAN+rVV10, with Bader's analysis of the density", "program": "our DFT code", "known_error": "In our tests on over 100 crystals, our DFT code's and VASP's mean charges of an element differed by 0.01 e in the median, and by about 0.3 e at most, in perchlorates, where our DFT code's match a calculation with all the electrons."}, "notes": ["A Bader charge is not an oxidation state: in a salt it's usually smaller, and in an alloy it also counts how the atoms share the space.", "Our own script averages the atoms' charges, and gives any maximum of the density on a bond between two like atoms of a non-metal or metalloid to those atoms.", "The remaining notes are on the crystal's structure and ground state.", "The gap in r²SCAN+rVV10 is typically 20 to 30% too narrow, by our tests."], "caution": "The crystal's structure or ground state is in some doubt; see the notes after the results.", "values": {"mean_charges_e": {"Sr": 1.56, "In": 1.14, "Se": -0.96}, "mean_basin_volumes_Å3": {"Sr": 20.1, "In": 19.3, "Se": 35.2}}, "structure": {"cell": {"a": 6.765, "b": 10.898, "c": 11.023}, "sites": [["Sr", "4a", 0, 0, 0.25], ["In", "8l", 0.003, 0.2725, 0], ["Se", "8k", 0.25, 0.25, 0.1805], ["Se", "8l", 0.2209, 0.9293, 0]], "relaxed_in": "r²SCAN+rVV10", "starting_structure": "a calculated one from the Alexandria database"}, "ground_state": {"method": "r²SCAN+rVV10", "program": "our DFT code", "energy_above_hull_meV_per_atom": 9, "magnetic_order": "none"}, "notes_on_the_results": {"notes": ["The remaining notes are on the crystal's structure and ground state.", "The crystal lies 9 meV per atom above another structure of this formula, one from the Materials Project in space group Fddd."]}, "run_times": {"this_property": ["Our DFT code, r²SCAN+rVV10 single point with Bader charges (14 atoms, 108 k-points): 45 s on 4 vCPUs (AMD EPYC)."]}}